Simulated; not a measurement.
{"formula": "BaMg5As4", "space_group": "P-3m1", "property": "point defect", "of": {"defect": "Mg vacancy", "site": ["Mg", "2d", "1/3", "2/3", 0.6627]}, "method": {"name": "HSE06 supercell at one k-point, with the atoms held where r²SCAN left them after a search in PBEsol, and corrected for its size", "program": "VASP 6.6.1, with our DFT code for the band gap and the permittivities, and pydefect 0.10.1 for the correction"}, "notes": ["The remaining notes are on the crystal's structure and ground state.", "The gap in r²SCAN is typically 20 to 30% too narrow, by our tests."], "caution": "Some of these results are doubtful; see the notes after them.", "values": {"host_band_gap_eV": 1.38, "stable_charges": [4, -2], "further_charges_may_be_stable": true, "transition_levels": [{"charges": "+4/-2", "above_valence_band_eV": 0.05, "below_conduction_band_eV": 1.33}]}, "structure": {"cell": {"a": 4.373, "c": 14.499}, "sites": [["Ba", "1a", 0, 0, 0], ["Mg", "1b", 0, 0, 0.5], ["Mg", "2d", "1/3", "2/3", 0.2051], ["Mg", "2d", "1/3", "2/3", 0.6627], ["As", "2d", "1/3", "2/3", 0.3931], ["As", "2d", "1/3", "2/3", 0.8507]], "relaxed_in": "r²SCAN", "starting_structure": "a calculated one, made by putting other elements into a structure from the Materials Project or the Crystallography Open Database and relaxing it with the learned potential PET-OMat"}, "ground_state": {"method": "r²SCAN", "program": "our DFT code", "energy_above_hull_meV_per_atom": 27, "magnetic_order": "none"}, "notes_on_the_results": {"notes": ["Charges from +4 to −2 were calculated, in a supercell of 70 atoms whose images lie 11.6 Å apart. There, at one mean-value k-point, away from Γ, VASP relaxed 33 defect structures with PBEsol, and then, with r²SCAN, the best at each charge that the defect held. A relaxation stops, often at its first step in the second functional, once it is predicted to gain under 4 meV more in the first or 8 meV in the second, and that gain is counted. One that runs out of steps may have up to 50 meV left. The size correction (after Kumagai and Oba) uses a static permittivity of 19.5 to 19.7 by axis. Of three sites it is on the one that is lowest at a charge of −2, by 0.01 and 0.62 eV in PBEsol. Its other charges were started only there, and on another site its levels may differ.", "VASP then ran HSE06 on seven of the defect's structures and on the perfect cell, with the atoms held. Those are the states that were stable in r²SCAN or might become so, and the hybrid hasn't tested any other charge. The valence-band top is the perfect cell's highest level, moved by r²SCAN's step from its k-point to the true top, and the gap of 1.4 eV is HSE06's by our DFT code.", "As the Fermi level rises through the gap, the defect's charge goes from +4 to −2. (+4/−2) lies 0.05 eV above the valence-band top and 1.33 eV below the conduction-band bottom. It takes more than one electron at once (negative U), and there the charge +3 lies 0.12 eV higher, +2 lies 0.25 eV higher, +1 lies 1.26 eV higher, 0 lies 0.05 eV higher by a hydrogen-like estimate and −1 lies 0.01 eV higher by a hydrogen-like estimate.", "Counting from the valence-band top, the study from r²SCAN's energies, in the same gap, has (+4/−1) at 0.02 eV; (−1/−2) shallow, about 0.045 eV from the valence-band top by a hydrogen-like model.", "At a charge of −2, one Mg atom nearby moves 2.5 Å, to lie between two empty sites, and then has 4 As at 2.57 to 2.80 Å. At a charge of +4, one As atom nearby moves 2.5 Å, into the empty site, and then has 3 As at 2.47 to 2.53 Å and 1 Mg at 2.94 Å.", "In HSE06 some of the charge is in a band at a charge of −1, so that state is left out.", "At a charge of 0 or above, the vacancy's holes can bond the anions around it in many ways. So further starting structures brought those anions together, or moved one towards the empty site. The most promising new structures, if any, were also relaxed in r²SCAN, and count where it finds them clearly lower. A still lower one isn't ruled out. That near the valence-band top, and at so high a charge, (+4/−2) may not lie in the gap at all, given the error of the correction for the cell's size.", "These further numbers aren't settled. A state at a charge of −1 isn't counted, since some of the charge is in a band. If it is counted, then by HSE06's own states, at +4, +3, +2, +1, 0, −1 and −2, (+4/−1) lies 0.05 eV above the valence-band top, and (−1/−2) lies 0.07 eV above the valence-band top. The energy of so spread a hole depends on the cell. At its one k-point, the perfect crystal's highest filled level lies 0.25 eV below the valence-band top, and the hole gains up to 0.08 eV by exchange with itself.", "At a charge of +4 it has in effect become As on Mg's site beside a vacancy of As. No barrier to that change was calculated, so a plain vacancy may persist, with other levels. Only the nearest neighbours are listed, so longer bonds may be left out.", "A charge of −1 came out stable in r²SCAN, and here its energy is only an estimate, so the level that skips it may be false."], "on_the_method": {"known_error": "This sort of defect wasn't checked systematically, but donors' levels deeper than 0.1 eV were 0.3 eV from measured ones on average, and anion vacancies' 0.5 eV."}}, "run_times": {"this_property": ["Our DFT code, r²SCAN single point (10 atoms, 54 k-points): 6 s on 4 vCPUs (AMD EPYC).", "Our DFT code, HSE06 single point with band energies (10 atoms, 72 k-points, bands at 1 k-point): 47 s on 16 vCPUs (AMD EPYC).", "Our DFT code, r²SCAN single point with band energies (10 atoms, 98 k-points, bands at 4 k-points): 7 s on 4 vCPUs (AMD EPYC).", "Our DFT code, r²SCAN DFPT Γ-point phonons, permittivity and Born charges with their ground state (10 atoms, 72 k-points, 300-point k-mesh for the density and further k-points of its own for the field's response): 47 s on 16 vCPUs (AMD EPYC).", "pydefect, finite-size charge corrections, 37 runs: 2 to 4 s each on 4 vCPUs, summing to 96 s.", "Its runs, timed or not, include those on the perfect crystal, and the semilocal search for the defect's structures."]}}